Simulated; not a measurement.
{"step": "BH2Br* → BHBr* + H*", "face": "W(110)", "about": "Part of a network of reactions for the thermal atomic layer deposition of W on itself. The slab was cut from the crystal at rev-vdW-DF2's lattice (a = 3.172 Å), and is 6.7 Å thick, with its lowest 50% of atoms held. In rev-vdW-DF2's tests of this slab with Cl, CO and an adatom, a finer k-mesh than the energies' moved an energy of adsorption by up to 0.04 eV (2.1%), a wider cell (where the site was the same) by 0.010 eV (0.5%), and more held layers by 0.02 eV (0.8%), where the percentages are of those energies' mean size.", "method": "Plane-wave PAW DFT in our DFT code. rev-vdW-DF2 made the structures and vibrations, from starts that learned potentials proposed, and r²SCAN+rVV10, optB88-vdW and RPBE are single points on those structures. optB88-vdW is close kin to rev-vdW-DF2, so their agreement shows little, and RPBE has no dispersion, so it binds large fragments too weakly. A star marks what is adsorbed. Each fragment is alone in its cell on a clean face, where a film that grows is crowded and rough. Energies are electronic, with no zero-point energy unless they say so. The slab is W64, with its lowest 32 atoms held, in a cell of 1.14 nm² by 22.5 Å, with a dipole correction. Its k-mesh is 3×3 for structures and 3×3 for energies, which are extrapolated from a Gaussian smearing of 0.2 eV. Each energy had a search for lower electronic states. rev-vdW-DF2's also tested for a magnet, and the other methods have spin only where it found one. Wavenumbers are with the slab held still, so by the reduced mass the stretch of a bond to one of its atoms is too low, by up to about half where that atom is much the lighter. Reactants and products are each at their lowest found, and apart, from runs that aren't among those timed here. Free molecules and solids were relaxed in rev-vdW-DF2 too, in cells and meshes of their own, and each method has one cutoff for them and the slab. Atoms count as bonded within 1.22 times the sum of their covalent radii plus 0.1 Å, and hollows of different stacking aren't told apart.", "search": "The learned potential PET-MAD began 18 scans and 40 guesses with the bonds half made, and refined the lowest, which it also tried at 24 other places. Another learned potential climbed from 32 copies of the lowest tops. DFT tried 2 of the lowest paths, and a lower one may exist. Moves between sites and conformers are taken to be faster than the step. One calculator jumped between all these structures, which is the likely cause of any warning on its trajectory's energy.", "known_errors": ["Against 15 barriers of small molecules on Ru, Rh, Ir and NiAl, derived from measurements (three are those of functionals that match molecular beams, one of them RPBE), the mean absolute error was 0.41 eV (46% of the mean size) in rev-vdW-DF2, 0.50 (55%) in r²SCAN+rVV10, 0.35 (39%) in optB88-vdW and 0.16 (18%) in RPBE. On average rev-vdW-DF2 put the 7 from the gas 0.56 eV (77%) too low, the 5 splittings on the surface 0.29 eV (31%) too low and the 3 recombinations 0.28 eV (22%) too high. In rev-vdW-DF2, 29 differences between them of over 0.2 eV (0.87 on average) were 58% off, and 86% had the right sign. So rev-vdW-DF2 missed our pass mark (0.2 eV and 25%, with differences under 50% off and 85% right in sign). RPBE met it. Trends between faces are barely tested. No measured case had a halogen, a precursor or a large ligand, or was on Mo or a silicide.", "A random 162 steps were searched again on PET-MAD alone, about three times as hard and from another seed. In rev-vdW-DF2 its top was over 0.1 eV lower (about 14% of a typical barrier) in 24, and that much higher in 11. Only 10 of the lower ones were converged saddles that lead to the products, and those were at most 0.5 eV lower.", "As a test of the program alone, VASP made r²SCAN+rVV10 single points on the same structures for 1099 steps of smaller fragments without spin. Its barriers differed from our DFT code's by a mean 0.004 eV (0.6% of their mean size), and by at most 0.03."], "outcome": "The top is a saddle that was converged on DFT's forces, with a negative curvature along its mode. DFT relaxations from its two sides gave the structures before and after it. Those could stop at 0.05 eV/Å, so either may be a shelf and no true minimum.", "top_above_the_reactants_eV": {"rev-vdW-DF2": 0.48, "r²SCAN+rVV10": 0.46, "optB88-vdW": 0.49, "RPBE": 0.45, "range": "0.04 eV, 9% of their mean size (0.03 eV without RPBE)"}, "top_above_the_free_molecule_eV": {"rev-vdW-DF2": -2.6, "r²SCAN+rVV10": -2.96, "optB88-vdW": -2.42, "RPBE": -1.86, "range": "1.10 eV, 45% of their mean size (0.54 eV without RPBE)", "signs": "agree"}, "reaction_energy_eV": {"rev-vdW-DF2": -0.04, "r²SCAN+rVV10": -0.16, "optB88-vdW": -0.01, "RPBE": -0.12, "range": "0.15 eV, of values near zero (0.15 eV without RPBE)", "signs": "too near zero to tell"}, "rates": {"about": "By transition-state theory, at kT/h over the highest in free energy of the top and the two sides, with no tunnelling, diffusion or count of equivalent paths. Where two fragments meet, a constant is per site, and is to be multiplied by both coverages. The adsorbate's atoms vibrate harmonically on a rigid slab, with imaginary modes and those under 50 cm⁻¹ raised to that, which understates the entropy of what is loosely bound.", "°C": [200, 300, 400], "forward": {"rev-vdW-DF2_zero_point_change_to_the_top_eV": -0.12, "rev-vdW-DF2_prefactor_over_the_top_at_300_°C_per_s": "2.3e+13", "log10_rate_constant_per_s": {"rev-vdW-DF2": [9.4, 10.2, 10.8], "r²SCAN+rVV10": [9.6, 10.3, 10.9], "optB88-vdW": [9.3, 10.1, 10.7], "RPBE": [9.7, 10.4, 11.0], "range": [0.4, 0.3, 0.3], "range_without_RPBE": [0.3, 0.2, 0.2]}}, "backward": {"rev-vdW-DF2_zero_point_change_to_the_top_eV": -0.04, "rev-vdW-DF2_prefactor_over_the_top_at_300_°C_per_s": "6.4e+12", "log10_rate_constant_per_s": {"rev-vdW-DF2": [7.6, 8.6, 9.2], "r²SCAN+rVV10": [6.5, 7.6, 8.4], "optB88-vdW": [7.8, 8.7, 9.4], "RPBE": [7.1, 8.1, 8.9], "range": [1.3, 1.1, 1.0], "range_without_RPBE": [1.3, 1.1, 1.0]}}, "from_the_gas": {"about": "Of an ideal gas that is trapped at every collision, and then either leaves or takes this step, on 15 sites a nm².", "collisions_per_site_and_s_at_10_Pa": [8400.0, 7600.0, 7000.0], "log10_chance_per_collision": {"rev-vdW-DF2": [0.0, 0.0, 0.0], "r²SCAN+rVV10": [0.0, 0.0, 0.0], "optB88-vdW": [0.0, 0.0, 0.0], "RPBE": [0.0, 0.0, 0.0], "range": [0.0, 0.0, 0.0], "range_without_RPBE": [0.0, 0.0, 0.0]}}}, "in_rev-vdW-DF2": {"apart": {"BH2Br*": "B to 3 W; H to 1 W (×2); Br to 1 W", "BHBr*": "B to 4 W; H to 1 W; Br to 1 W", "H*": "H to 3 W"}, "along_the_path": {"before": {"eV_against_the_top_on_the_structures_mesh": -0.49, "parting_B1–H2_Å": 1.29, "bonded": "B to 3 W; H to 1 W (×2); Br to 1 W"}, "top": {"eV_against_the_top_on_the_structures_mesh": 0.0, "parting_B1–H2_Å": 2.11, "bonded": "B to 3 W; H to 1 W (×2); Br to 1 W"}, "after": {"eV_against_the_top_on_the_structures_mesh": -0.53, "parting_B1–H2_Å": 3.76, "bonded": "B to 4 W; H to 3 W; H to 1 W; Br to 1 W"}}, "at_the_top": {"bonds_to_the_slab_Å": {"B1–W(s)": [2.21, 2.29, 2.34], "H2–W(s)": [1.78], "H3–W(s)": [1.96], "Br4–W(s)": [2.78]}, "own_bonds_Å": {"B1–H3": 1.29, "B1–Br4": 2.01}, "bader_charge_e": -0.94, "bader_charges_e": {"B1": 0.34, "H2": -0.3, "H3": -0.52, "Br4": -0.46}, "work_function_eV": {"clean": 5.02, "with_it": 4.84}, "d_band_centre_of_the_bonded_atoms_when_clean_eV": 0.0, "largest_move_of_a_slab_atom_Å": 0.08, "wavenumbers_cm-1": "574i 54 73 143 263 311 453 552 652 1195 1709 1943", "structure_Å": "B1 0.00 0.00 1.56; H2 -1.71 1.20 1.80; H3 -0.28 -1.19 1.96; Br4 1.25 0.93 2.84; W(s) -0.41 -1.56 0.04; W(s) -1.36 1.07 0.06; W(s) 1.44 1.08 0.07"}}, "notes": ["No barrier was sought between the gas and its adsorbed state."], "run_times": ["a search for a fragment's poses with the learned potential PET-MAD (68 atoms): 130 s on 16 vCPUs (Intel Xeon).", "a search for a step's saddles with the learned potential PET-MAD (68 atoms): 508 s on 16 vCPUs (Intel Xeon).", "rev-vdW-DF2 search for a saddle and its ends in our DFT code, with the learned potential PET-MAD choosing the steps (68 atoms): 834 s on 16 vCPUs (AMD EPYC).", "rev-vdW-DF2 relaxation of a slab in our DFT code (64 atoms): 78 s on 16 vCPUs (Intel Xeon).", "rev-vdW-DF2 single point on a slab in our DFT code, with a search for lower electronic states, 3 runs (64 to 68 atoms): 35 to 337 s each on 16 vCPUs (AMD EPYC).", "r²SCAN+rVV10 single point on a slab in our DFT code, with a search for lower electronic states, 2 runs (64 to 68 atoms): 196 to 377 s each on 16 vCPUs (Intel Xeon).", "optB88-vdW single point on a slab in our DFT code, with a search for lower electronic states, 2 runs (64 to 68 atoms): 75 to 211 s each on 16 vCPUs (AMD EPYC, Intel Xeon).", "RPBE single point on a slab in our DFT code, with a search for lower electronic states, 2 runs (64 to 68 atoms): 36 to 71 s each on 16 vCPUs (AMD EPYC, Intel Xeon).", "searches for saddles and their ends with a learned potential, and not DFT (68 atoms): 16 s on one shared H100.", "rev-vdW-DF2 force constants of an adsorbate by finite differences in our DFT code (68 atoms): 1,043 s on 16 vCPUs (Intel Xeon)."]}